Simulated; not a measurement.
{"formula": "La6PtSe5", "space_group": "C2/m", "property": "band gap", "method": {"name": "HSE06, without phonons or spin–orbit coupling, but for the values that name the coupling", "program": "dft", "known_error": "In our tests HSE06 closed several narrow gaps, of up to 0.3 eV, and an optical one of 0.75 eV. A zero can also be false where the real crystal has a lower symmetry."}, "notes": ["The calculation keeps the crystal's symmetry, so it could miss a gap that needs orbitals or charges to order, or atoms to pair."], "structure": {"cell": {"a": 7.48, "b": 12.893, "c": 7.454, "beta": 109.6}, "sites": [["La", "4i", 0.2442, 0, 0.7521], ["La", "8j", 0.2431, 0.1628, 0.2435], ["Pt", "2a", 0, 0, 0], ["Se", "2d", 0, 0.5, 0.5], ["Se", "4g", 0, 0.3343, 0], ["Se", "4h", 0, 0.1719, 0.5]], "relaxed_in": "r²SCAN+rVV10", "starting_structure": "a calculated one from the Alexandria database"}, "values": {"band_gap_eV": 0.0, "band_gap_with_spin_orbit_eV": 0.0}, "ground_state": {"method": "r²SCAN+rVV10", "program": "dft", "energy_above_hull_meV_per_atom": 3, "band_gap_eV": 0.0, "band_gap_with_spin_orbit_eV": 0.0, "magnetic_order": "none"}, "notes_on_the_results": {"notes": ["When HSE06 is made self-consistent with spin–orbit coupling, there is still no gap."]}, "run_times": {"this_property": ["HSE06 single point with band energies (12 atoms, 60 k-points, bands at 14 k-points): 51 s on 32 vCPUs (AMD EPYC).", "HSE06 single point (12 atoms, 60 k-points): 30 s on 32 vCPUs (AMD EPYC).", "r²SCAN+SOC single point with band energies (12 atoms, 84 k-points, with a search for the band edges over many further k-points): 63 s on 16 vCPUs (AMD EPYC).", "HSE06+SOC single point with band energies (12 atoms, 60 k-points, bands at 3 k-points): 11 min on 16 vCPUs (AMD EPYC).", "r²SCAN single point (12 atoms, 3×3×3 k-mesh): 12 s on 4 vCPUs (AMD EPYC).", "r²SCAN single point (12 atoms, 256 k-points): 18 s on 16 vCPUs (AMD EPYC).", "r²SCAN single point with band energies (12 atoms, 135 k-points, bands at 211 k-points): 29 s on 16 vCPUs (AMD EPYC).", "Together these used 4.0 vCPU-hours."]}}